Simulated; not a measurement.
{"formula": "BaCu8P4", "space_group": "I4/m", "property": "optical response and colour of a metal", "method": {"name": "r²SCAN", "program": "dft", "known_error": "In our tests on 21 metals, its reflectance near 633 nm missed the measured one by 4 percentage points in the median, but by 19 to 28 in copper, TiN and AuAl₂, and in an earlier test by 38 in VN."}, "notes": ["The spectrum is that of independent particles, without local fields or spin–orbit coupling. The free electrons' damping isn't calculated, but taken as 0.1 eV. The transitions between bands are smeared by 0.1 eV, and their lifetimes, which would smooth peaks and dips, are left out.", "A reflectance is a flat surface's at normal incidence, and the colour is that of its mirror reflection in daylight. They and ε are means over polarisations. The film is free-standing and has that mean ε, and the sunlight is AM1.5G. The sphere is far smaller than the wavelength, and a value for a range is a mean over photon energy. The dip is the lowest clear local minimum from 390 to 750 nm, and its place is only rough.", "r²SCAN puts the filled d bands of Cu too high, so any transitions from them begin too low, in a true metal by some tenths of an eV.", "The lowest plasmon is taken as the first energy at which ε₁ rises through zero with an ε₂ under 2, or under 5 if that zero is sharp. The strongest peak of energy loss can lie far higher. Over 8 eV ε₁ often grazes zero, so the plasmon can be many eV wide, and another zero could have counted. Its energy hasn't been tested against measurement."], "values": {"unscreened_plasma_energy_of_free_electrons_eV": 3.43, "least_unscreened_plasma_energy_over_polarisations_eV": 2.76, "polarisation_of_plasmon_and_onset": "along c", "lowest_plasmon_eV": 14.61, "interband_onset_eV": null, "reflectance_percent": {"450 nm": 41, "550 nm": 39, "633 nm": 37, "650 nm": 37}, "permittivity_at_633_nm": {"ε1": 6.7, "ε2": 11}, "dip_in_reflectance": {"wavelength_nm": 580, "reflectance_percent": 37}, "interband_ε2": {"0.5 eV": 26, "0.75 eV": 9.2, "1 eV": 7.9, "1.25 eV": 12, "1.5 eV": 13, "2 eV": 10, "3 eV": 14, "5 eV": 6.9}, "colour_CIELAB": {"L*": 69, "a*": -1, "b*": -3, "C*": 3}, "sunlight_absorbed_by_an_opaque_piece_percent": 56, "daylight_through_a_10_nm_film_percent": 35, "width_of_hyperbolic_range_eV": 0.0, "absorption_of_a_small_sphere_in_water_um2_per_um3": {"400 to 700 nm": 13, "700 to 1350 nm": 8.2}, "mean_interband_ε2_from_800_to_2500_nm": 12}, "structure": {"cell": {"a": 10.145, "c": 3.835}, "sites": [["Ba", "2a", 0, 0, 0], ["Cu", "8h", 0.0128, 0.3664, 0], ["Cu", "8h", 0.2286, 0.6604, 0], ["P", "8h", 0.233, 0.4235, 0]], "relaxed_in": "r²SCAN", "starting_structure": "a measured one from the Crystallography Open Database"}, "ground_state": {"method": "r²SCAN", "program": "dft", "energy_above_hull_meV_per_atom": 0, "magnetic_order": "none"}, "notes_on_the_results": {"notes": ["The free electrons' plasma energy is 3.43 eV (2.8 across c and 4.5 along c). The plasmon is given for light polarised along c, where the crystal conducts best. That polarisation's ε₁ first rises through zero at 1.16 eV, but with an ε₂ of 7.2 that is too damped to count as a plasmon. The lowest zero that is sharp, or has little loss, is the plasmon at 14.61 eV.", "Up to 8 eV, the mean ε₂ of the transitions between bands has local peaks of 14 at 1.4 eV and 14 at 2.9 eV. For light polarised along c, the ε₂ of the transitions between bands is already over 1 at 0.3 eV, the lowest energy that is looked at, so no onset is given. A clear window, in which it stays under 1 just above the plasmon, is looked for only where the plasmon lies under 5 eV.", "Between 0.5 and 5 eV, a small sphere of it in water absorbs with its most prominent peak at 1.05 eV, where its cross-section for each volume is 9.5 μm² per μm³ and ε is −4.1 + 5.7i for the polarisation that absorbs most. By 5 eV that cross-section has risen further, to 64. The sphere's plasmon needs ε₁ near −3.5 and a small ε₂.", "From 5.52 eV to 6.39 eV, ε₁ is negative for one polarisation and positive for another, and that is the widest of several such stretches. But to count as hyperbolic it has to be larger in size than ε₂ in both, and no such range is 0.05 eV wide. Within that stretch it comes nearest at 6.04 eV, where ε is 0.54 + 6.0i across c and −0.67 + 5.4i along c."]}, "run_times": {"this_property": ["r²SCAN single point with independent-particle optics (13 atoms, 324 k-points, 66 empty bands): 44 min on 4 vCPUs (AMD EPYC)."]}}